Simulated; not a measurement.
{"material": "Rh2Ga9", "space_group": "Pc (7)", "method": "Plane-wave PAW DFT in our DFT code, on a perfect, fully ordered crystal, which may really be disordered, or stable only at another pressure or temperature. The main method, r²SCAN, relaxed it at 0 K within its space group, and searched its primitive cell for a lower electronic or magnetic state. Its Fermi surface is in r²SCAN, PBEsol, LAK (the meta-GGA of Lebeda, Aschebrock and Kümmel), HSE06 and r²SCAN with spin–orbit coupling, all from that structure and any moments, with no further search. Spin–orbit coupling is left out unless it's named. The interpolated bands were cut into sheets at a row of energies, for a thermal mean at 295 K, and Chambers's formula was summed over the electrons' semiclassical orbits on them, without magnetic breakdown. Except in any section on phonons, the scattering isn't calculated. Every state is assumed to have either the same mean free path λ or the same relaxation time, whose size then cancels from the weak-field Hall coefficient. In r²SCAN with spin–orbit coupling the sheets are the program's coarser ones, since the run with the usual ones failed. The Hall tensors for assumed scattering in r²SCAN with spin–orbit coupling, at 295 K, and any bands' parts of them, come instead from further runs, in which our own code summed the weak-field limit of Chambers's formula over the sheets' triangles, with no orbits. Those sheets were cut at the usual accuracy.", "definitions": "The Hall tensor R is that of E = (R B) × J, and is negative for electrons. Its mean is a third of its trace. The Hall density is 1/|eR|, from that mean, and counts the carriers only for a single round pocket. ρλ is the resistivity times an equal path, and its mean is that of the mean conductivity. The Hall mobility is the size of the mean R over the mean resistivity, so in an anisotropic metal it mixes directions. It's left out where the anisotropy is extreme, or puts it above the mobility for every choice of axes. The ballistic conductance is per area of the named plane. x lies along a, y in the plane of a and b, and z at right angles to both.", "tests": "Our tests, as shares of a Hall tensor's largest component (or of 0.5e-10 m³/C, if that is more), for assumed scattering: in the main method, finer meshes and sheets moved about 4,000 metals' tensors at 0 K by a median 0.3%, about one in 100 by over 10%, and the worst by 56%. Our own sum over the triangles stands in for the orbits where the usual sheets failed, where ρλ differs over tenfold between directions, or where the tensors at 0 and 295 K lie very far apart. In PBEsol, VASP with BoltzTraP2 repeated 131 cells of up to 8 atoms within a median 2.5% for equal paths and 5% for equal times, though a tenth were over about 20% off, and the worst 73%. The finer settings moved the mean transverse magnetoresistance at 100 T nm by a median 0.3% of itself and up to 20%, where it's over 0.001%. HSE06's k-mesh is twice as coarse as the others', and neither it nor the phonons' meshes were tested.", "lab_check": "Our Hall coefficients missed their lab check, which was fixed beforehand for equal paths. In 15 nonmagnetic compounds at room temperature, two of them silicides and none an aluminide, the main method's differed from the measured ones by a median 59%, with one sign wrong, and 5 of 14 elements' signs were wrong too. For equal times the compounds' differed by 57%, with no sign wrong. With the phonons' own scattering they differed by 39%, with no sign wrong, in the 14 that gave a value. Most of the measurements are of films or were read off figures, and three doubtful ones were left out. Other studies of three of our worst misses, which we looked for only afterwards, differ from those used by up to tenfold and lie nearer to ours, so these figures may overstate our errors up to twofold.", "series": ["The Ga–Rh system: Hall coefficients"], "doubts": ["Some of these results are doubtful; see the notes after them."], "with_the_phonons'_scattering": "Its phonons weren't calculated, so its stability is unchecked too.", "Hall_coefficient_at_295_K_for_assumed_scattering_1e-10_m3_C": {"r²SCAN": {"equal_mean_free_paths": {"xx": -2.52, "xz": -2.62, "yy": 2.23, "zx": -2.36, "zz": -1.84, "mean": -0.711}, "equal_relaxation_times": {"xx": -3.14, "xz": 2.1, "yy": 4.15, "zx": 1.9, "zz": -5.78, "mean": -1.59}}, "PBEsol": {"equal_mean_free_paths": {"xx": -1.96, "xz": -1.95, "yy": 3.8, "zx": -1.84, "zz": 0.124, "mean": 0.656}, "equal_relaxation_times": {"xx": -2.14, "xz": 1.84, "yy": 5.1, "zx": 1.67, "zz": -3.83, "mean": -0.291}}, "LAK": {"equal_mean_free_paths": {"xx": -3.62, "xz": -3.17, "yy": 0.783, "zx": -2.76, "zz": -2.63, "mean": -1.82}, "equal_relaxation_times": {"xx": -3.44, "xz": 1.9, "yy": 3.81, "zx": 1.69, "zz": -6.15, "mean": -1.93}}, "HSE06": {"equal_mean_free_paths": {"xx": -2.1, "xz": -3.6, "yy": 3.22, "zx": -3.13, "zz": -1.98, "mean": -0.286}, "equal_relaxation_times": {"xx": -3.17, "xz": 1.54, "yy": 4.79, "zx": 1.41, "zz": -6.64, "mean": -1.68}}, "r²SCAN with spin–orbit coupling": {"equal_mean_free_paths": {"xx": -2.5, "xz": -2.51, "yy": 2.31, "zx": -2.25, "zz": -2.06, "mean": -0.753}, "equal_relaxation_times": {"xx": -3.06, "xz": 2.04, "yy": 4.38, "zx": 1.83, "zz": -5.72, "mean": -1.47}}}, "its_mean_for_equal_paths": {"sign": "The methods disagree on its sign.", "range_across_methods_1e-10_m3_C": 2.48, "as_percent_of_their_mean_size": 290.0, "equal_times_give_the_opposite_sign_in": ["PBEsol"]}, "from_that_mean": {"r²SCAN": {"sign": "as of electrons", "Hall_density_1e22_per_cm3": 8.78, "Hall_density_per_atom": 1.43, "Hall_mobility_for_each_nm_of_path_cm2_V_s": 0.233}, "LAK": {"sign": "as of electrons", "Hall_density_1e22_per_cm3": 3.42, "Hall_density_per_atom": 0.557, "Hall_mobility_for_each_nm_of_path_cm2_V_s": 0.58}, "r²SCAN with spin–orbit coupling": {"sign": "as of electrons", "Hall_density_1e22_per_cm3": 8.29, "Hall_density_per_atom": 1.35, "Hall_mobility_for_each_nm_of_path_cm2_V_s": 0.245}}, "by_band_in_r²SCAN_for_equal_paths": {"about": "The bands near the Fermi level, upwards in energy, but for those with next to no part. Two that a screw axis sticks together on a face of the zone count as one.", "bands": [{"percent_of_the_conductivity": 2.1, "part_of_the_mean_Hall_coefficient_1e-10_m3_C": 1.58}, {"percent_of_the_conductivity": 45.8, "part_of_the_mean_Hall_coefficient_1e-10_m3_C": 6.19}, {"percent_of_the_conductivity": 52.1, "part_of_the_mean_Hall_coefficient_1e-10_m3_C": -8.47}, {"percent_of_the_conductivity": 0.0, "part_of_the_mean_Hall_coefficient_1e-10_m3_C": -0.015}]}, "magnetoresistance": {"about": "The rise of the resistivity in a field, in % and to no finer than 0.001, for equal paths. It depends only on the field times the path. A mean is over fields and currents along x, y and z. These values have no lab check.", "transverse_mean": {"r²SCAN": {"100 T nm": 3.3, "1000 T nm": 67.0}, "PBEsol": {"100 T nm": 3.6, "1000 T nm": 73.0}, "LAK": {"100 T nm": 3.0, "1000 T nm": 64.0}, "HSE06": {"100 T nm": 3.0, "1000 T nm": 65.0}, "r²SCAN with spin–orbit coupling": {"100 T nm": 3.2, "1000 T nm": 67.0}}, "longitudinal_mean": {"r²SCAN": {"100 T nm": 1.4, "1000 T nm": 25.0}, "PBEsol": {"100 T nm": 1.6, "1000 T nm": 27.0}, "LAK": {"100 T nm": 1.3, "1000 T nm": 24.0}, "HSE06": {"100 T nm": 1.3, "1000 T nm": 24.0}, "r²SCAN with spin–orbit coupling": {"100 T nm": 1.4, "1000 T nm": 25.0}}, "in_r²SCAN_at_100_T_nm": {"field along x": {"current along x": 1.2, "current along y": 4.4, "current along z": 2.5}, "field along y": {"current along x": 2.8, "current along y": 1.6, "current along z": 3.6}, "field along z": {"current along x": 2.4, "current along y": 4.0, "current along z": 1.4}}}, "Fermi_surface": {"r²SCAN": {"rho_lambda_1e-16_ohm_m2": {"xx": 25.8, "xz": -1.22, "yy": 39.8, "zx": -1.22, "zz": 28.9, "mean": 30.4}, "mean_speed_1e5_m_s": 5.53, "ballistic_conductance_1e15_S_m2": {"(001)": 0.253, "(100)": 0.273, "(010)": 0.2, "(110)": 0.245, "(101)": 0.265, "(011)": 0.227, "(111)": 0.252}}, "PBEsol": {"rho_lambda_1e-16_ohm_m2": {"xx": 25.4, "xz": -0.581, "yy": 37.7, "zx": -0.581, "zz": 27.6, "mean": 29.4}, "mean_speed_1e5_m_s": 5.26, "ballistic_conductance_1e15_S_m2": {"(001)": 0.263, "(100)": 0.278, "(010)": 0.209, "(110)": 0.252, "(101)": 0.27, "(011)": 0.238, "(111)": 0.259}}, "LAK": {"rho_lambda_1e-16_ohm_m2": {"xx": 26.1, "xz": -1.37, "yy": 41.6, "zx": -1.37, "zz": 30.4, "mean": 31.4}, "mean_speed_1e5_m_s": 5.61, "ballistic_conductance_1e15_S_m2": {"(001)": 0.245, "(100)": 0.268, "(010)": 0.194, "(110)": 0.239, "(101)": 0.257, "(011)": 0.217, "(111)": 0.245}}, "HSE06": {"rho_lambda_1e-16_ohm_m2": {"xx": 25.8, "xz": -0.696, "yy": 42.6, "zx": -0.696, "zz": 29.6, "mean": 31.2}, "mean_speed_1e5_m_s": 6.24, "ballistic_conductance_1e15_S_m2": {"(001)": 0.248, "(100)": 0.271, "(010)": 0.191, "(110)": 0.238, "(101)": 0.257, "(011)": 0.218, "(111)": 0.244}}, "r²SCAN with spin–orbit coupling": {"rho_lambda_1e-16_ohm_m2": {"xx": 25.9, "xz": -1.1, "yy": 40.4, "zx": -1.1, "zz": 29.2, "mean": 30.7}, "mean_speed_1e5_m_s": 5.47, "ballistic_conductance_1e15_S_m2": {"(001)": 0.251, "(100)": 0.271, "(010)": 0.198, "(110)": 0.243, "(101)": 0.262, "(011)": 0.225, "(111)": 0.25}}}, "at_0_K": {"Hall_coefficient_1e-10_m3_C": {"r²SCAN": {"equal_mean_free_paths": {"xx": -0.735, "xz": -3.83, "yy": -0.555, "zx": -3.33, "zz": -2.36, "mean": -1.22}, "equal_relaxation_times": {"xx": -3.37, "xz": 2.19, "yy": 3.62, "zx": 2.01, "zz": -6.51, "mean": -2.08}}}, "largest_change_of_a_component_with_finer_meshes_and_sheets_in_r²SCAN": {"equal_mean_free_paths": {"1e-10_m3_C": 0.009, "percent_of_the_largest_component": 0.2}, "equal_relaxation_times": {"1e-10_m3_C": 0.027, "percent_of_the_largest_component": 0.4}}}, "copper_calculated_likewise": {"Hall_coefficient_at_295_K_1e-10_m3_C": {"with_the_phonons'_scattering": {"r²SCAN": -0.399, "PBEsol": -0.389, "RPBE": -0.477}, "equal_mean_free_paths": {"r²SCAN": -0.357, "PBEsol": -0.358, "LAK": -0.35, "HSE06": -0.375}, "equal_relaxation_times": {"r²SCAN": -0.452, "PBEsol": -0.453, "LAK": -0.444, "HSE06": -0.472}}, "transverse_magnetoresistance_at_100_T_nm_percent": {"r²SCAN": 0.027, "PBEsol": 0.027, "LAK": 0.027, "HSE06": 0.028}}, "structure_in_r²SCAN": {"conventional_cell": {"lengths_A": [6.4253, 6.391, 8.7404], "angles_deg": [90.0, 93.49, 90.0]}, "primitive_vectors_A": [[6.4253, 0.0, 0.0], [0.0, 6.391, 0.0], [-0.532, 0.0, 8.7242]], "fractional_sites": [["Rh", 0.0, 0.114, 0.0], ["Rh", 0.0, 0.886, 0.5], ["Rh", 0.4837, 0.3795, 0.3381], ["Rh", 0.4837, 0.6205, 0.8381], ["Ga", 0.1475, 0.4385, 0.1547], ["Ga", 0.1475, 0.5615, 0.6547], ["Ga", 0.1453, 0.2499, 0.4392], ["Ga", 0.1453, 0.7501, 0.9392], ["Ga", 0.3431, 0.2515, 0.8887], ["Ga", 0.3431, 0.7485, 0.3887], ["Ga", 0.3627, 0.0611, 0.1711], ["Ga", 0.3627, 0.9389, 0.6711], ["Ga", 0.5499, 0.3771, 0.6236], ["Ga", 0.5499, 0.6229, 0.1236], ["Ga", 0.6325, 0.0304, 0.4659], ["Ga", 0.6325, 0.9696, 0.9659], ["Ga", 0.8045, 0.2223, 0.2294], ["Ga", 0.8045, 0.7777, 0.7294], ["Ga", 0.8218, 0.4321, 0.8975], ["Ga", 0.8218, 0.5679, 0.3975], ["Ga", 0.9775, 0.1661, 0.7049], ["Ga", 0.9775, 0.8339, 0.2049]]}, "notes_on_the_results": {"doubts": ["In HSE06 the program warned of a possible lower state, with a gap or unpaired spins, though true metals can get that warning too. None was searched for.", "In r²SCAN its bands' parts of the mean Hall coefficient for equal paths nearly cancel, so unequal scattering could change even its sign."]}, "run_times": ["relaxation of the crystal in our DFT code, with no result as it ran out of memory: 787 s on 32 vCPUs (AMD EPYC).", "r²SCAN relaxation of the crystal, with a search for lower electronic states, in our DFT code (22 atoms): 106 s on one H100.", "r²SCAN Fermi sheets at 295 K, with their orbits in a magnetic field, in our DFT code (22 atoms): 828 s on 16 vCPUs (Intel Xeon).", "r²SCAN Fermi sheets at 0 K, with their orbits in a magnetic field, in our DFT code, 2 runs (22 atoms): 188 to 294 s each on 16 vCPUs (AMD EPYC 9R45, Intel Xeon).", "PBEsol Fermi sheets at 295 K, with their orbits in a magnetic field, in our DFT code (22 atoms): 753 s on 16 vCPUs (Intel Xeon).", "LAK Fermi sheets at 295 K, with their orbits in a magnetic field, in our DFT code (22 atoms): 293 s on 16 vCPUs (AMD EPYC).", "HSE06 Fermi sheets at 295 K, with their orbits in a magnetic field, in our DFT code (22 atoms): 635 s on 16 vCPUs (AMD EPYC).", "r²SCAN with spin–orbit coupling Fermi sheets at 295 K, with their orbits in a magnetic field, in our DFT code, in which at least one calculation stopped for want of memory, 2 runs: 463 to 520 s each on 16 vCPUs (Intel Xeon).", "r²SCAN with spin–orbit coupling Fermi sheets at 295 K, with their orbits in a magnetic field, in our DFT code (22 atoms): 375 s on 32 vCPUs (Intel Xeon).", "r²SCAN with spin–orbit coupling Fermi sheets at 295 K, for the sum over their triangles, in our DFT code, in which at least one calculation stopped for want of memory: 474 s on 16 vCPUs (Intel Xeon).", "r²SCAN with spin–orbit coupling Fermi sheets at 295 K, for the sum over their triangles, in our DFT code, in which at least one calculation stopped for want of memory (22 atoms): 455 s on 32 vCPUs (AMD EPYC).", "r²SCAN with spin–orbit coupling Fermi sheets at 295 K, for the sum over their triangles, in our DFT code (22 atoms): 1,301 s on 32 vCPUs (AMD EPYC)."]}